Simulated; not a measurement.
{"formula": "ReO3", "space_group": "Pm-3m", "property": "surface energy and work function", "of": {"face": "(1 1 0)", "termination": "half a plane of O, with ReO at 1.32 Å beneath it as cut"}, "method": {"name": "r²SCAN on a slab", "program": "dft", "known_error": "In our r²SCAN tests, work functions were 0.2 eV too low on average and up to 0.7 (37 faces of 16 crystals), and five elements' mean surface energies within 21% of measurement; compounds' are untested."}, "notes": ["The surface stress is rough: in our test on one face of a metal, it went from 0.8 to 1.9 N/m with the mesh and the thickness.", "The cut leaves half of one plane on each side, and a face that ends in a whole plane can have very different values.", "The cut breaks 10.1 Re–O (1.87 Å) bonds per nm², for the two new faces together.", "The slab is bare and stoichiometric. A learned potential (PET-OMat) chose its cut and starting positions, from which r²SCAN relaxed it. A reconstruction may have been missed, and no other thickness was tried.", "The values leave out spin–orbit coupling."], "values": {"surface_energy_J_per_m2": 0.87, "work_function_eV": 6.42, "tensile_surface_stress_averaged_over_directions_N_per_m": -2.7, "outer_atoms_move_out_from_slab_middle_A": {"O": 0.0}}, "measured": ["Measured on ReO3 (Pm-3m): work function 6.75 eV (film, polycrystalline).", "Measured on ReO3 (Pm-3m): work function 6.75 eV (polycrystalline thin film)."], "structure": {"cell": {"a": 3.746}, "sites": [["Re", "1a", 0, 0, 0], ["O", "3d", 0.5, 0, 0]], "relaxed_in": "r²SCAN", "starting_structure": "a measured one from the Crystallography Open Database", "slab": {"atoms": 24, "thickness_A": 15.9, "surface_cell": {"a": 3.75, "b": 5.3, "gamma": 90.0}}}, "ground_state": {"method": "r²SCAN", "program": "dft", "energy_above_hull_meV_per_atom": 0, "magnetic_order": "none"}, "run_times": {"this_property": ["The learned potential PET-OMat, first guess at the structure, which DFT may not use (4 atoms): 6 s on 4 vCPUs (AMD EPYC).", "The learned potential PET-OMat, screening and relaxations of candidate slabs, 3 runs (at most 112 atoms): from 49 s (1 face) to 5.0 min (7 faces) on 16 vCPUs (AMD EPYC), summing to 6.7 min.", "r²SCAN relaxation in a fixed cell, 3 runs (cell with vacuum): from 8 s (32 atoms, 49 k-points, 5 steps) to 2.3 min (56 atoms, 28 k-points, 10 steps) on 16 vCPUs, summing to 3.0 min.", "r²SCAN single point, 3 runs (cell with vacuum): from 19 s (32 atoms, 121 k-points) to 83 s (56 atoms, 66 k-points) on 16 vCPUs (Intel Xeon), summing to 2.5 min.", "r²SCAN single point, 3 runs: from 37 s (8 atoms, 2,178 k-points) to 2.3 min (8 atoms, 1,980 k-points) on 4 vCPUs, summing to 4.0 min.", "Together these used 3.5 vCPU-hours.", "These runs were for 3 cuts of its faces together."]}}